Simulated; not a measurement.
{"formula": "Sc3PtAl3Ge2", "space_group": "P-62m", "property": "phonon-limited electrical resistivity", "method": {"name": "Harmonic phonons and their coupling to the electrons by linear response in r²SCAN, without spin–orbit coupling, and then the Boltzmann equation, whose result our own script scales to the converged plasma energy", "program": "dft", "known_error": "In our tests it gave 0.35 to 1.6 times the measured resistivities of 37 compounds, and typically 0.85 times."}, "notes": ["The mesh of phonons stands for a supercell 12 Å wide. The electrons' smearing of 0.4 eV, with which the phonons were calculated, can hide a weak charge-density wave. For the sums over the Fermi surface, the phonons and their coupling were interpolated onto a much denser mesh.", "The resistivity that is given without an axis is the inverse of the conductivity's mean over directions, the mean free path is a mean too, and the plasma energy a root mean square.", "The wire is a square one along the best of three directions at right angles, whose walls scatter every electron diffusely. Wires in other directions may differ: in our two tests on cubic metals, they gave up to 7% more in NiAl, and about twice as much in ReO₃.", "Spin fluctuations are left out, and if they are strong here they would add to the resistivity. Spin–orbit coupling is left out, which may matter with Pt.", "In our tests on 20 superconductors, λ in r²SCAN was typically 1.5 times the value inferred from experiment."], "caution": "Some of these results are doubtful; see the notes after them.", "structure": {"cell": {"a": 6.688, "c": 4.063}, "sites": [["Sc", "3f", 0.4163, 0, 0], ["Pt", "1a", 0, 0, 0], ["Al", "3g", 0.7612, 0, 0.5], ["Ge", "2d", "1/3", "2/3", 0.5]], "relaxed_in": "r²SCAN", "starting_structure": "a calculated one from the Open Quantum Materials Database"}, "values": {"resistivity_300K_microohm_cm": 59, "resistivity_by_axis_300K_microohm_cm": {"a": 52, "c": 85}, "resistivity_rise_300K_percent_per_K": 0.37, "resistivity_77K_microohm_cm": 8.0, "resistivity_of_8nm_wire_along_best_of_three_axes_300K_microohm_cm": 70, "current_weighted_mean_free_path_300K_nm": 4.3, "drude_lifetime_300K_fs": 8.3, "electronic_thermal_conductivity_by_wiedemann_franz_300K_W_per_m_K": 12, "plasma_energy_eV": 3.1, "plasma_energy_by_axis_eV": {"a": 3.4, "c": 2.7}, "root_mean_square_fermi_speed_1e6_m_per_s": 0.37, "states_of_both_spins_at_fermi_level_per_eV_per_atom": 0.47, "electron_phonon_coupling_lambda": 0.61, "transport_electron_phonon_coupling": 0.57, "phonon_energy_below_which_half_of_the_transport_coupling_lies_meV": 22, "phonon_energy_below_which_half_of_the_resistivity_at_77K_lies_meV": 15}, "ground_state": {"method": "r²SCAN", "program": "dft", "energy_above_hull_meV_per_atom": 0, "magnetic_order": "none"}, "notes_on_the_results": {"notes": ["The density of states is averaged over much less than 0.1 eV, and a mean over that range differs from it.", "In μΩ cm, the resistivity is 1207 times the transport coupling, λ_tr, over the square of the plasma energy in eV, times 0.94 for how fully 300 K excites the phonons, and times 0.91 for the rest: the current favours the states that scatter least, and the bands change within kT of the Fermi level. The rise with temperature and the value at 77 K are by Ziman's formula, which at 77 K lay 10 to 80% above the full Boltzmann equation in our tests.", "The mean free path isn't scaled to the converged plasma energy, and its convergence with the mesh for the Fermi surface wasn't checked. With an eighth of the points on the mesh for the Fermi surface, the resistivity comes out 1% lower, and the wire's differs by 1%. The full mesh's density of states is within 3% of the converged one. The phonons' own mesh wasn't refined. At q = (0, 0, 0.5) and q = (0.5, 0, 0.5) in the reciprocal axes of the cell that is given, where a distortion would double the primitive cell, the phonons are merely interpolated, so an instability there could be missed."]}, "run_times": {"this_property": ["r²SCAN single point, 2 runs (9 atoms): 7 s (96 k-points) and 18 s (768 k-points) on 4 vCPUs.", "r²SCAN relaxation (9 atoms, 324 k-points, 2 steps): 9 s on 4 vCPUs (AMD EPYC 9R45).", "r²SCAN DFPT electron–phonon coupling with its ground state, Boltzmann resistivity and Eliashberg equations (9 atoms, 324 k-points, 12-point q-mesh, 6,144-point fine k- and q-mesh): 11 min on 60 vCPUs (Intel Xeon).", "Together these used 11 vCPU-hours."]}}